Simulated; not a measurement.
{"formula": "PdPtB", "space_group": "Pmn2_1", "property": "electric field gradients and quadrupole couplings", "method": {"name": "r²SCAN", "program": "our DFT code", "known_error": "These runs use's own PAW data, which differ from the ground state's."}, "notes": ["The gradients are for atoms at rest. Vzz is the tensor's principal value of largest size. A coupling is the size of eQVzz/h, for the isotope's tabulated quadrupole moment Q (Stone, IAEA, INDC(NDS)-0833, 2021).", "Spin–orbit coupling is left out, which can move the gradients at and beside Pt. In our tests it moved some heavy elements' by next to nothing, and Bi's in Bi₂Se₃ by over half.", "We haven't compared a gradient at Pt with measurement, so the known error doesn't cover it."], "caution": "Some of these results are doubtful; see the notes after them.", "values": {"sites": {"Pd": {"Vzz_1e21_V_per_m2": -5.69, "asymmetry": 0.81, "isotope": "105Pd", "quadrupole_coupling_size_MHz": 90.8, "highest_NQR_line_MHz": 24.8}, "Pt": {"Vzz_1e21_V_per_m2": 13.6, "asymmetry": 0.9, "Vzz_axis": "along a"}, "B": {"Vzz_1e21_V_per_m2": -0.44, "asymmetry": 1.0, "isotope": "11B", "quadrupole_coupling_size_MHz": 0.432, "highest_NQR_line_MHz": 0.25}}}, "structure": {"cell": {"a": 3.223, "b": 5.321, "c": 4.523}, "sites": [["Pd", "2a", 0, 0.0882, 0], ["Pt", "2a", 0, 0.4079, 0.4922], ["B", "2a", 0, 0.7426, 0.7548]], "relaxed_in": "r²SCAN", "starting_structure": "a calculated one from the Open Quantum Materials Database"}, "ground_state": {"method": "r²SCAN", "program": "our DFT code", "energy_above_hull_meV_per_atom": 11, "magnetic_order": "none"}, "notes_on_the_results": {"notes": ["By Löwdin's projections in our DFT code, Pt's d orbitals hold 8.86 electrons, and dxy + dx²−y² − (dxz + dyz)/2 − dz² is +0.09, with z along the axis of Vzz. These counts move charge from anions to cations, so they compare only between sites with like neighbours, and to about 0.03 electron. A positive imbalance makes Vzz more positive, but uneven p orbitals, which aren't counted, often outweigh it.", "The gradient at Pd and Pt is what is left of large parts that cancel. In our repeats of gradients over 0.3 × 10²¹ V/m² that passed our other checks, our DFT code's and VASP's sizes differed by over a quarter at 3 of 36 sites of Pd.", "At Pd and B, a coarser mesh of k-points may change the gradient by up to a quarter, or by 0.04 × 10²¹ V/m² where it is small.", "Where the asymmetry is near 1, Vzz's sign and axis say little.", "The remaining notes are on the crystal's structure and ground state.", "The crystal lies 11 meV per atom above another structure of this formula, one from Alexandria in space group Pmn2_1 too but with its atoms arranged differently."]}, "run_times": {"this_property": ["Our DFT code, r²SCAN single point with electric field gradients (6 atoms, 4,862 k-points): 2.5 min on 4 vCPUs (Intel Xeon).", "Our DFT code, r²SCAN single point with electric field gradients on a coarser k-mesh as a check (6 atoms, 2,240 k-points): 37 s on 4 vCPUs (Intel Xeon).", "Our DFT code, r²SCAN single point (6 atoms, 1,120 k-points): 43 s on 4 vCPUs (Intel Xeon).", "Together these used 15 vCPU-minutes."]}}